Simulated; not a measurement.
{"formula": "NaLi2IrCl6", "space_group": "R3", "property": "refractive index and optical absorption", "method": {"name": "r²SCAN by independent particles, moved to HSE06's gap, without excitons, local fields, phonons or spin–orbit coupling", "program": "dft", "known_error": "In our tests on 54 crystals with direct gaps over 1.2 eV, it missed the refractive index measured below the gap by 3% on average, while Abbe numbers were about a quarter too high, and absorption near the edge was often only half the measured."}, "notes": ["If p, d or f levels of Ir form a band edge, spin–orbit coupling mixes them, which can brighten a weak or forbidden transition, though not one that parity forbids.", "If this gap lies between the filled and the empty d levels of Ir, excitations within that shell can absorb light far below it.", "The onsets share the error of HSE06's gap. We have no test on such crystals, and in our tests on nine compounds of Pd, Pt or Ir without moments, none an oxide, fluoride or chloride, HSE06 missed the measured gap by 0.3 eV on average, either way.", "Coordinates of k are in the reciprocal axes of the conventional cell.", "The remaining notes are on the crystal's structure and ground state.", "In our tests on compounds of Rh, Ir, Pd, Pt or Au with oxygen or a halogen, the gap in r²SCAN was typically 30 to 50% narrower than HSE06's, which may itself be too wide.", "With spin–orbit coupling a gap in r²SCAN is usually too narrow, so it needn't be nearer the real one than the gap without."], "caution": "Some of these results are doubtful; see the notes after them.", "structure": {"cell": {"a": 6.354, "c": 17.605}, "sites": [["Na", "3a", 0, 0, 0], ["Li", "3a", 0, 0, 0.1896], ["Li", "3a", 0, 0, 0.7046], ["Ir", "3a", 0, 0, 0.5123], ["Cl", "9b", 0.0251, 0.3514, 0.1042], ["Cl", "9b", 0.0499, 0.6883, 0.2594]], "relaxed_in": "r²SCAN", "starting_structure": "a calculated one from the Alexandria database"}, "values": {"refractive_index_at_long_wavelengths": 1.86, "electronic_permittivity": 3.45, "refractive_index_at_589_nm": 1.9, "birefringence_at_long_wavelengths": 0.006, "birefringence_at_589_nm": 0.008, "abbe_number": 27, "onset_of_direct_absorption_at_1_per_μm_eV": 3.74, "onset_above_band_gap_eV": 0.06, "onset_of_direct_absorption_at_10_per_μm_eV": 3.93, "direct_absorption_at_589_nm_per_μm": 0, "efficiency_of_an_ideal_solar_cell_0.5_μm_thick_by_direct_absorption_percent": 0.4}, "ground_state": {"method": "r²SCAN", "program": "dft", "energy_above_hull_meV_per_atom": 36, "magnetic_order": "none"}, "notes_on_the_results": {"notes": ["Every transition is moved up by 1.21 eV, which makes the least direct gap 3.69 eV, as in HSE06. That is also its band gap, to within 0.02 eV.", "The transition across r²SCAN's least direct gap, at a point near k = (0.14, 0.29, 1.01), is weak: its Kane energy 2|p|²/m is 0.01 eV, as a mean over polarisations (0.01 across c and 0.02 along c). The first transition at that point whose mean Kane energy is 1 eV or more lies 2.81 eV higher.", "The polarisations' onsets lie close together: their spread, from where one reaches 1 per μm to where all do, is 0.04 eV.", "Up to 11 eV, the mean ε₂, smoothed by 0.1 eV, has peaks of 1.2 at 4.0 eV, 3.7 at 6.1 eV and 5.4 at 7.4 eV.", "Spin–orbit coupling, which is left out, narrows the least direct gap by 0.12 eV, and may move the onsets by as much."]}, "run_times": {"this_property": ["HSE06 single point with band energies (10 atoms, 4×4×4 k-mesh, bands at 3 k-points): 33 s on 16 vCPUs (Intel Xeon).", "r²SCAN single point with independent-particle optics (10 atoms, 98 k-points, 82 bands, k·p interpolation between the k-points): 50 s on 4 vCPUs (Intel Xeon).", "r²SCAN single point with independent-particle optics (10 atoms, 98 k-points, 1 k-point for the optics, 22 empty bands): 17 s on 4 vCPUs (Intel Xeon).", "Together these used 13 vCPU-minutes."]}}